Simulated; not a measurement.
{"material": "amorphous Si₅₈Ge₃₀Zr₁₂ oxide", "nominal_atomic_percent": {"Ge": 10.0, "O": 66.67, "Si": 19.33, "Zr": 4.0}, "how_its_cells_were_made": "The learned potential PET-MAD-S 1.6 cooled 6 melts of about 100 atoms (starting temperature 3900 to 4300 K) at 86 to 94 K/ps, with its pressure corrected to DFT's, to 45% of their starting temperature, and then to 300 K in a few ps. VASP, in r²SCAN+rVV10 without spin, then relaxed each glass's atoms and volume at 0 K. Springs kept the hot anions from pairing. So fast a quench leaves more disorder than a real glass has, and the composition may really crystallise or unmix.", "cell": "Number 2 of 6. One cell's values scatter about the glass's.", "atoms_in_the_cell": {"Ge": 10, "O": 66, "Si": 19, "Zr": 4}, "structure": {"method": "A learned potential's quench, last relaxed in r²SCAN+rVV10 by our DFT code.", "cubic_cell_side_angstrom": 11.757, "positions_angstrom": {"Ge": [[4.62, 1.19, 4.92], [6.86, 0.32, 7.99], [10.87, 0.3, 2.33], [5.08, 7.82, 11.14], [6.4, 7.62, 5.55], [2.21, 8.38, 10.51], [7.39, 3.71, 10.69], [8.17, 0.82, 11.05], [10.73, 7.72, 11.17], [3.48, 9.13, 5.67]], "O": [[2.74, 7.59, 9.03], [10.04, 1.8, 2.0], [10.11, 9.33, 11.42], [2.85, 3.94, 2.87], [3.29, 9.36, 3.95], [7.06, 0.9, 9.66], [0.72, 7.79, 11.24], [7.09, 4.14, 9.0], [2.39, 7.95, 6.29], [6.38, 10.42, 7.98], [9.93, 7.93, 6.96], [9.99, 9.05, 4.45], [5.72, 1.56, 7.66], [7.92, 9.79, 10.05], [9.88, 10.66, 2.3], [1.28, 2.45, 4.35], [7.44, 11.66, 0.56], [9.63, 4.34, 1.43], [1.11, 0.48, 6.17], [2.11, 0.62, 11.25], [0.24, 11.73, 1.08], [9.2, 6.55, 4.93], [8.06, 5.22, 11.27], [8.58, 2.5, 11.2], [8.32, 2.03, 4.86], [4.94, 2.59, 3.96], [5.83, 3.04, 11.08], [0.31, 3.55, 2.14], [3.25, 10.61, 6.58], [3.86, 4.58, 5.21], [2.25, 0.38, 8.48], [5.24, 4.92, 2.83], [1.74, 5.73, 7.46], [10.83, 2.1, 5.83], [3.68, 3.31, 8.63], [6.18, 7.08, 3.92], [5.13, 10.47, 2.34], [5.06, 8.51, 6.13], [7.63, 6.01, 1.94], [8.53, 11.25, 4.45], [10.26, 7.25, 9.53], [7.84, 9.27, 2.83], [4.3, 0.34, 10.01], [0.49, 8.14, 8.03], [9.6, 11.75, 10.47], [10.14, 3.67, 3.89], [6.18, 8.23, 0.65], [7.77, 8.68, 5.68], [7.42, 4.76, 4.22], [9.06, 4.17, 6.19], [8.2, 0.4, 6.89], [3.52, 1.46, 6.28], [6.16, 0.4, 5.16], [2.63, 10.87, 1.75], [2.09, 1.66, 1.91], [5.47, 6.33, 10.38], [7.04, 7.85, 8.47], [10.31, 9.77, 8.82], [4.68, 5.85, 7.61], [3.43, 7.96, 11.69], [2.28, 10.08, 10.13], [3.61, 0.17, 3.95], [7.09, 6.12, 6.41], [5.34, 9.17, 10.02], [11.55, 0.33, 3.94], [9.9, 6.77, 0.61]], "Si": [[9.5, 10.17, 10.17], [4.22, 4.04, 3.74], [8.8, 5.61, 0.89], [0.32, 1.35, 5.08], [1.85, 7.33, 7.69], [9.6, 2.95, 5.22], [9.27, 8.06, 5.51], [3.67, 10.64, 2.98], [10.47, 3.34, 2.34], [6.61, 5.7, 3.16], [1.81, 0.33, 1.04], [1.63, 2.91, 2.82], [6.67, 9.29, 9.1], [8.24, 5.36, 5.47], [2.76, 11.61, 9.96], [10.68, 8.26, 8.32], [9.06, 10.03, 3.55], [2.54, 0.27, 6.89], [7.78, 0.59, 5.32]], "Zr": [[5.0, 2.13, 9.47], [3.33, 4.57, 7.15], [6.32, 5.98, 8.63], [6.73, 9.96, 1.38]]}}, "density": {"method": "The volume that VASP's r²SCAN+rVV10 gave after the learned potential's quench.", "known_error": "It was 4% from the measured density (root mean square) in 45 oxide glasses and dense films.", "caution": "Some of these results are doubtful; see the notes after them.", "g_per_cm3": 2.74, "notes_on_the_results": {"caution": ["In this cell, 9.6% of the volume lies over 2.2 Å from any atom, where another cell of this glass has 3%. Such holes can put the density, the conductivity and the dielectric constants far under a dense film's."]}}, "thermal_conductivity": {"method": "Calculated by the harmonic theory of Allen and Feldman, in r²SCAN+rVV10 without spin, by our plane-wave PAW DFT code. That relaxed the cell's atoms again at its volume, to 0.003 eV/Å, and found its force constants by perturbation theory, at 500 eV and Γ. They were interpolated to 4×4×4 wavevectors, with the long-ranged forces of the Born charges. A mode's diffusivity sums its couplings to the others by the heat flux, and we gave that sum's delta function a Gaussian's standard deviation of 1.4 meV, which is four spacings of the lower half of the modes. The modes have Bose–Einstein statistics, and the structure is frozen at every temperature. Anharmonicity, the long free paths of sound waves, any electrons' heat and a film's interfaces are left out.", "known_error": "It usually reads low, and it failed its check on films. For about 55 bulk oxide glasses at room temperature, it gave a median 0.8 of the measured value, and 0.65 to 1.1 for eight in ten. About a quarter of those were measured as diffusivities, which we multiplied by our own heat capacities. For 19 oxide and nitride films the median was 0.8 too, but that range was 0.5 to 1.6, and it predicted the changes between one laboratory's films no better than assuming none. In–Zn and In–Ga–Zn oxides read 0.45 to 0.75, and no oxide of Hf or Zr could be checked. Other temperatures are nearly unchecked, and the cold values can be much lower still, as Si₃N₄'s was at 100 K.", "cautions": ["Some of these results are doubtful; see the notes after them."], "at_300_k_w_per_m_k": 0.601, "along_x_y_and_z_at_300_k_w_per_m_k": [0.671, 0.596, 0.536], "by_temperature_w_per_m_k": {"100 K": 0.36, "150 K": 0.46, "200 K": 0.523, "250 K": 0.568, "300 K": 0.601, "400 K": 0.648, "500 K": 0.677, "600 K": 0.697}, "notes_on_the_results": {"cautions": ["In this cell, some interpolated modes away from Γ are imaginary, and are left out."]}}, "dielectric_response": {"method": "Perturbation theory in r²SCAN+rVV10 by our DFT code, on a shifted 2×2×2 mesh, with the ions' part from the harmonic modes at Γ. One soft mode can dominate that part in a cell.", "known_error": "These weren't themselves checked against measurements. In 356 oxide cells both constants were a median 2% above those of a method in VASP, whose static constant erred by about 25% against measured oxides. That one was 1.6 to 1.8 times too high for five of nine films with much La or Zr, and only 0.4 to 0.6 of the four highest measured constants, those of Nb₂O₅, SrTa₂O₆, LaLuO₃ and a bismuth borate.", "electronic_dielectric_constant": 2.33, "static_dielectric_constant": 4.73, "mean_born_charges_e": {"Ge": 3.19, "O": -1.67, "Si": 3.28, "Zr": 4.08}}, "run_times": ["r²SCAN+rVV10 relaxation, perturbation theory with a field and Allen–Feldman sums in our DFT code (99 atoms): 626 s on 16 vCPUs (AMD EPYC)."]}